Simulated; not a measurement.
{"formula": "Co2Ta2O7", "space_group": "C2/m", "property": "magnetic ground state among collinear orders", "method": {"name": "r²SCAN+U (U = 2.3 eV on Co)", "program": "dft", "known_error": "On oxides and halides with a U in our tests, it told rightly whether a magnet has a net moment or is an antiferromagnet in 158 of 184, missed measured ordered moments by 0.3 μB on average, and gave an order to 10 of 11 that really have none. Its competing phases and elements may have used one too. Put on one zero, their energies agreed within 0.13 meV per atom in nine of ten, but about one magnetic run in fifty ended in another state."}, "notes": ["The moments are spins alone, and a site's is that within a sphere whose radius is about 0.4 of its atom's shortest bond.", "A label such as O2 counts that element's sites, in the structure's order.", "The values with spin–orbit coupling rest on a further run, with no atom moved and the spins started along c. All the others leave it out.", "In our tests on oxides, the gap in r²SCAN with a U missed measured ones by 0.5 eV on average, and was about as often too wide as too narrow."], "caution": "Some of these results are doubtful; see the notes after them.", "structure": {"cell": {"a": 6.596, "b": 8.561, "c": 5.31, "beta": 100.41}, "sites": [["Co", "4g", 0, 0.3097, 0], ["Ta", "4i", 0.2579, 0, 0.3972], ["O", "2c", 0, 0, 0.5], ["O", "4i", 0.4403, 0, 0.7265], ["O", "8j", 0.2265, 0.1825, 0.2106]], "relaxed_in": "r²SCAN+U (U = 2.3 eV on Co)", "starting_structure": "a guess, made by putting other elements into a known structure and scaling its cell"}, "values": {"magnetic_order": "antiferromagnetic", "kind_of_order_is_decided_in_this_method": true, "net_moment_μB_per_formula_unit": 0.0, "site_moments_μB": {"Co": [2.59, -2.59], "O2": [0.04, -0.04]}, "with_spin_orbit": {"sizes_of_spin_moments_μB": {"Co": 2.59}}, "without_it_on_the_same_k_points": {"sizes_of_spin_moments_μB": {"Co": 2.59}}, "list_of_orders": [{"order": "the ground state's order (spins opposed in none of the Co–Co pairs at 3.26 Å, all at 3.45 Å and none at 5.31 Å)", "energy_meV_per_magnetic_atom": -6.2}, {"order": "spins opposed in none of the Co–Co pairs at 3.26 Å, all at 3.45 Å and 2/3 at 5.31 Å", "energy_meV_per_magnetic_atom": -5.4}, {"order": "spins opposed in all of the Co–Co pairs at 3.26 Å, all at 3.45 Å and 1/3 at 5.31 Å", "energy_meV_per_magnetic_atom": -5.1}, {"order": "spins opposed in all of the Co–Co pairs at 3.26 Å, all at 3.45 Å and all at 5.31 Å", "energy_meV_per_magnetic_atom": -4.6}, {"order": "parallel spins", "energy_meV_per_magnetic_atom": 0}]}, "ground_state": {"method": "r²SCAN+U", "program": "dft", "energy_above_hull_meV_per_atom": 107}, "notes_on_the_results": {"notes": ["By their coarse meshes of k-points, the list's energies can be several meV off.", "Spins are parallel out to 3.26 Å, and opposed in all of the Co–Co pairs at 3.45 Å. The spins form alternating (100) layers, 3.2 Å apart.", "This is the lowest state found from 13 collinear starts. The list's distances and energies, per Co, are from rougher runs with fewer k-points, on the structure relaxed from parallel spins. With the full k-points, and relaxed only where that promised a gain, this state lies 6.2 meV per Co below parallel spins. Relaxing this order promised next to no gain, so its structure is the one to which the parallel start relaxed. The list leaves out further states, from −3.4 up.", "The electrons with a U may settle in several states, and this is the lowest that a search found in this cell."]}}